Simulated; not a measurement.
{"formula": "CaSi(PO4)2", "space_group": "C2/m", "property": "surface energy and band edges", "of": {"face": "(1 1 -2)", "termination": "O, with O at 0.46 Å beneath it as cut"}, "method": {"name": "r²SCAN on a slab, with HSE06 for the band edges that are marked so", "program": "dft", "known_error": "In our tests on ten faces, ionisation energies were on average 0.4 eV off in HSE06 and 0.8 in r²SCAN, and up to 1.1 and 1.7 too low (MgO), and seven faces' affinities 0.3 and 0.4 eV off on average, and up to 0.9 and 1.2; the surface energy is untested."}, "notes": ["The band edges are the crystal's own, and leave out the face's states in the gap.", "The cut isn't flat, but goes round some atoms.", "The cut breaks 12.3 Ca–O (2.41 to 2.97 Å) and 4.1 Si–O (1.80 Å) bonds per nm², for the two new faces together.", "The slab is bare and stoichiometric. A learned potential (PET-OMat) chose its cut and starting positions, from which r²SCAN relaxed it, with its middle held. A reconstruction may have been missed.", "The remaining notes are on the crystal's structure and ground state.", "The gap in r²SCAN is typically 20 to 30% too narrow, by our tests."], "caution": "Some of these results are doubtful; see the notes after them.", "structure": {"cell": {"a": 7.652, "b": 4.995, "c": 6.903, "beta": 93.08}, "sites": [["Ca", "2a", 0, 0, 0], ["Si", "2c", 0, 0, 0.5], ["P", "4i", 0.3628, 0, 0.7119], ["O", "4i", 0.2223, 0, 0.5475], ["O", "4i", 0.3015, 0, 0.9148], ["O", "8j", 0.0217, 0.2465, 0.313]], "relaxed_in": "r²SCAN", "starting_structure": "a calculated one from the Open Quantum Materials Database", "slab": {"atoms": 72, "thickness_A": 16.2, "surface_cell": {"a": 4.57, "b": 10.75, "gamma": 96.4}}}, "values": {"surface_energy_J_per_m2": 0.69, "ionisation_energy_eV": 8.14, "electron_affinity_eV": 1.75, "ionisation_energy_hse06_eV": 9.0, "electron_affinity_hse06_eV": 1.45, "gap_at_face_eV": 5.6, "filled_surface_states_above_valence_top_eV": 0.34, "empty_surface_states_below_conduction_bottom_eV": 0.44, "tensile_surface_stress_averaged_over_directions_N_per_m": 1.9, "outer_atoms_move_out_from_slab_middle_A": {"O": -0.18}}, "ground_state": {"method": "r²SCAN", "program": "dft", "energy_above_hull_meV_per_atom": 17, "magnetic_order": "none"}, "notes_on_the_results": {"notes": ["The gap is wider than any in our tests, so the band edges may be off by more than in those."]}, "run_times": {"this_property": ["The learned potential PET-OMat, first guess at the structure, which DFT may not use (12 atoms): 8 s on 4 vCPUs (Intel Xeon).", "The learned potential PET-OMat, screening and relaxations of candidate slabs, 3 runs (at most 128 atoms): from 2.2 min (1 face) to 9.6 min (12 faces) on 16 vCPUs (Intel Xeon), summing to 16 min.", "r²SCAN relaxation in a fixed cell, 6 runs (8 k-points, cell with vacuum): from 19 s (48 atoms, 5 steps) to 99 s (72 atoms, 7 steps) on 16 vCPUs, summing to 4.6 min.", "r²SCAN single point, 10 runs: from 7 s (48 atoms, 6 k-points, cell with vacuum) to 24 s (72 atoms, 15 k-points, cell with vacuum) on 16 vCPUs, summing to 2.8 min.", "r²SCAN single point, 2 runs (12 atoms): 12 s (90 k-points) and 14 s (100 k-points) on 4 vCPUs (Intel Xeon).", "r²SCAN single point with band energies, 3 runs (72 atoms, cell with vacuum): from 49 s to 59 s (both of those: 10 k-points, bands at 22 k-points) on 16 vCPUs, summing to 2.6 min.", "r²SCAN single point with band energies, 2 runs (12 atoms, bands at 1 k-point): 8 s (48 k-points) and 9 s (63 k-points) on 4 vCPUs (Intel Xeon).", "HSE06 single point with band energies (12 atoms, 48 k-points, bands at 2 k-points): 11 s on 16 vCPUs (Intel Xeon).", "HSE06 single point, 3 runs (48 atoms, 6 k-points, cell with vacuum): 34 to 54 s each on 16 vCPUs, summing to 2.2 min.", "Together these used 7.6 vCPU-hours.", "These runs were for 3 cuts of its faces together."]}}